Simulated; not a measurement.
{"formula": "Sr2GeO4", "space_group": "Pnma", "property": "phonon spectrum", "method": {"name": "harmonic phonons by finite displacements in r²SCAN", "program": "Our DFT code for the forces and phonopy 4.13 for the interpolation, with our own scripts for the force constants and sums", "known_error": "In our tests of r²SCAN, 11 of 136 crystals with a measured structure had an imaginary mode, and in 7 crystals whose lowest mode was at 20i to 73i cm⁻¹, VASP's lay within 9 cm⁻¹ of it."}, "notes": ["The force constants are from frozen waves at 8 distinct wavevectors, on a superlattice that is at least 11 Å across.", "The LO–TO splitting is from Born charges and ε∞ found by perturbation theory in our DFT code with r²SCAN.", "The optical frequencies at Γ are without the shift of the longitudinal modes.", "The zone's boundary is listed only where a wave doubles the cell.", "The dispersion's lines are in the reciprocal axes of the conventional cell, and run from Γ up to the wave that doubles the primitive cell. A point with * is interpolated, which is least sure for the lowest branches, and can make a real mode imaginary. At ζ = 0 the longitudinal modes have their shift for that direction. A mode with * that lies below the lowest calculated one may be the interpolation's own error.", "A negative frequency is an imaginary one.", "Wavevectors q are in the reciprocal axes of the conventional cell.", "The remaining notes are on the crystal's structure and ground state.", "The gap in r²SCAN is typically 20 to 30% too narrow, by our tests."], "caution": "Some of these results are doubtful; see the notes after them.", "values": {"has_imaginary_modes": true, "most_imaginary_frequency_cm-1": -82, "most_imaginary_at": "Γ", "highest_frequency_cm-1": 860, "optical_frequencies_at_gamma_cm-1": [-82, -57, -18, 44, 48, 65, 66, 68, 71, 74, 81, 87, 100, 102, 114, 118, 120, 122, 124, 124, 130, 136, 142, 143, 144, 145, 150, 153, 153, 169, 175, 175, 176, 178, 178, 180, 185, 185, 194, 202, 208, 218, 222, 225, 226, 263, 272, 287, 300, 316, 316, 319, 329, 332, 333, 348, 356, 367, 369, 372, 383, 386, 407, 414, 433, 688, 704, 706, 737, 737, 737, 738, 739, 778, 784, 793, 793, 794, 796, 805, 812], "highest_longitudinal_frequency_at_gamma_cm-1": 860, "frequencies_at_zone_boundary_cm-1": {"q = (1/2, 0, 0)": [-76, -76, 38, 38, 62, 62, 63, 63, 77, 77, 83, 83, 84, 84, 102, 102, 108, 108, 114, 114, 126, 126, 135, 135, 149, 149, 153, 153, 159, 159, 164, 164, 168, 168, 173, 173, 180, 180, 184, 184, 192, 192, 199, 199, 216, 216, 232, 232, 275, 275, 289, 289, 304, 304, 329, 329, 348, 348, 353, 353, 364, 364, 368, 368, 413, 413, 429, 429, 693, 693, 728, 728, 737, 737, 737, 737, 784, 784, 794, 794, 799, 799, 842, 842], "q = (0, 0, 1/2)": [-52, -52, -28, -28, 44, 44, 58, 58, 67, 67, 68, 68, 87, 87, 96, 96, 107, 107, 116, 116, 121, 121, 132, 132, 136, 136, 138, 138, 150, 150, 156, 156, 166, 166, 169, 169, 174, 174, 192, 192, 198, 198, 211, 211, 222, 222, 233, 233, 269, 269, 297, 297, 309, 309, 332, 332, 337, 337, 369, 369, 370, 370, 376, 376, 406, 406, 428, 428, 695, 695, 737, 737, 737, 737, 743, 743, 787, 787, 794, 794, 798, 798, 809, 809], "q = (1/2, 0, 1/2)": [-51, -51, 29, 29, 67, 67, 70, 70, 71, 71, 77, 77, 88, 88, 104, 104, 121, 121, 122, 122, 123, 123, 129, 129, 135, 135, 154, 154, 159, 159, 163, 163, 172, 172, 173, 173, 182, 182, 183, 183, 186, 186, 195, 195, 219, 219, 227, 227, 280, 280, 286, 286, 309, 309, 328, 328, 348, 348, 350, 350, 364, 364, 372, 372, 416, 416, 422, 422, 698, 698, 727, 727, 737, 737, 737, 737, 787, 787, 793, 793, 799, 799, 837, 837], "q = (0, 1/2, 1/2)": [-47, -47, 22, 22, 70, 70, 72, 72, 82, 82, 91, 91, 92, 92, 98, 98, 110, 110, 111, 111, 130, 130, 136, 136, 145, 145, 152, 152, 156, 156, 169, 169, 170, 170, 174, 174, 191, 191, 195, 195, 212, 212, 214, 214, 215, 215, 224, 224, 279, 279, 287, 287, 309, 309, 324, 324, 335, 335, 369, 369, 383, 383, 390, 390, 403, 403, 404, 404, 696, 696, 702, 702, 766, 766, 767, 767, 771, 771, 798, 798, 800, 800, 810, 810], "q = (0, 1/2, 0)": [-18, -18, 39, 39, 67, 67, 77, 77, 88, 88, 96, 96, 100, 100, 103, 103, 105, 105, 112, 112, 113, 113, 125, 125, 145, 145, 149, 149, 156, 156, 170, 170, 174, 174, 179, 179, 189, 189, 198, 198, 208, 208, 213, 213, 219, 219, 219, 219, 274, 274, 293, 293, 310, 310, 328, 328, 332, 332, 369, 369, 383, 383, 390, 390, 402, 402, 402, 402, 698, 698, 700, 700, 766, 766, 767, 767, 770, 770, 797, 797, 802, 802, 810, 810], "q = (1/2, 1/2, 1/2)": [7, 7, 7, 7, 84, 84, 84, 84, 91, 91, 91, 91, 105, 105, 105, 105, 122, 122, 122, 122, 140, 140, 140, 140, 149, 149, 149, 149, 159, 159, 159, 159, 175, 175, 175, 175, 191, 191, 191, 191, 201, 201, 201, 201, 216, 216, 216, 216, 299, 299, 299, 299, 318, 318, 318, 318, 348, 348, 348, 348, 364, 364, 364, 364, 411, 411, 411, 411, 699, 699, 699, 699, 764, 764, 764, 764, 785, 785, 785, 785, 813, 813, 813, 813], "q = (1/2, 1/2, 0)": [61, 61, 61, 61, 76, 76, 76, 76, 92, 92, 92, 92, 104, 104, 104, 104, 123, 123, 123, 123, 132, 132, 132, 132, 145, 145, 145, 145, 159, 159, 159, 159, 179, 179, 179, 179, 187, 187, 187, 187, 204, 204, 204, 204, 216, 216, 216, 216, 297, 297, 297, 297, 319, 319, 319, 319, 348, 348, 348, 348, 363, 363, 363, 363, 411, 411, 411, 411, 699, 699, 699, 699, 764, 764, 764, 764, 785, 785, 785, 785, 813, 813, 813, 813]}, "dispersion_cm-1": {"(ζ, 0, 0)": {"ζ = 0": [-82, -57, -18, 0, 0, 0, 44, 48, 65, 66, 68, 71, 74, 81, 88, 100, 102, 114, 118, 120, 122, 124, 124, 130, 136, 142, 143, 144, 145, 150, 153, 153, 169, 175, 176, 178, 178, 180, 182, 185, 193, 194, 202, 208, 222, 225, 226, 263, 272, 274, 287, 300, 316, 316, 319, 329, 332, 333, 348, 367, 369, 372, 383, 386, 396, 414, 433, 439, 688, 704, 706, 737, 737, 737, 738, 751, 778, 784, 793, 794, 796, 798, 812, 860], "ζ = 5/24*": [-84, -49, -33, 26, 28, 52, 53, 55, 70, 71, 72, 78, 81, 83, 90, 93, 102, 116, 118, 119, 123, 131, 133, 133, 134, 134, 143, 150, 153, 154, 157, 159, 169, 171, 175, 177, 177, 178, 182, 183, 194, 195, 198, 201, 221, 223, 229, 264, 265, 275, 293, 294, 307, 310, 319, 338, 338, 339, 351, 364, 365, 368, 370, 389, 402, 412, 429, 439, 689, 699, 713, 737, 737, 737, 738, 745, 780, 786, 794, 795, 796, 797, 820, 857], "ζ = 1/4*": [-84, -54, -21, 31, 33, 53, 54, 63, 71, 72, 73, 79, 82, 88, 91, 91, 102, 116, 119, 119, 122, 129, 133, 133, 134, 137, 146, 153, 155, 156, 158, 160, 170, 171, 173, 175, 177, 177, 182, 182, 193, 195, 196, 200, 221, 223, 228, 260, 266, 277, 291, 297, 304, 308, 319, 339, 340, 341, 351, 360, 363, 367, 369, 387, 405, 411, 427, 438, 689, 698, 715, 737, 737, 737, 738, 743, 780, 786, 795, 795, 797, 797, 823, 856], "ζ = 1/2": [-76, -76, 38, 38, 62, 62, 63, 63, 77, 77, 83, 83, 84, 84, 102, 102, 108, 108, 114, 114, 126, 126, 135, 135, 149, 149, 153, 153, 159, 159, 164, 164, 168, 168, 173, 173, 180, 180, 184, 184, 192, 192, 199, 199, 216, 216, 232, 232, 275, 275, 289, 289, 304, 304, 329, 329, 348, 348, 353, 353, 364, 364, 368, 368, 413, 413, 429, 429, 693, 693, 728, 728, 737, 737, 737, 737, 784, 784, 794, 794, 799, 799, 842, 842]}, "(0, ζ, 0)": {"ζ = 0": [-82, -57, -16, 0, 0, 0, 44, 48, 65, 66, 68, 71, 81, 87, 100, 102, 114, 118, 120, 122, 124, 124, 130, 136, 142, 143, 144, 145, 150, 153, 153, 154, 169, 175, 175, 176, 178, 178, 185, 185, 194, 202, 208, 218, 222, 225, 226, 230, 263, 274, 287, 300, 316, 316, 319, 329, 332, 348, 356, 367, 369, 372, 383, 386, 392, 407, 414, 433, 688, 704, 706, 737, 737, 738, 739, 778, 784, 793, 793, 794, 796, 803, 805, 812], "ζ = 1/4*": [-65, 17, 23, 25, 49, 59, 60, 67, 73, 77, 82, 84, 95, 95, 96, 106, 109, 113, 116, 117, 120, 126, 130, 134, 136, 145, 146, 148, 154, 158, 163, 168, 172, 172, 175, 176, 176, 178, 184, 187, 201, 207, 210, 216, 219, 223, 223, 225, 270, 279, 289, 299, 305, 317, 318, 329, 331, 349, 362, 367, 375, 376, 388, 389, 390, 404, 409, 423, 690, 701, 702, 714, 747, 751, 755, 777, 778, 787, 793, 796, 801, 803, 809, 809], "ζ = 1/2": [-18, -18, 39, 39, 67, 67, 77, 77, 88, 88, 96, 96, 100, 100, 103, 103, 105, 105, 112, 112, 113, 113, 125, 125, 145, 145, 149, 149, 156, 156, 170, 170, 174, 174, 179, 179, 189, 189, 198, 198, 208, 208, 213, 213, 219, 219, 219, 219, 274, 274, 293, 293, 310, 310, 328, 328, 332, 332, 369, 369, 383, 383, 390, 390, 402, 402, 402, 402, 698, 698, 700, 700, 766, 766, 767, 767, 770, 770, 797, 797, 802, 802, 810, 810]}, "(0, 0, ζ)": {"ζ = 0": [-82, -57, -18, 0, 0, 0, 44, 48, 66, 68, 68, 71, 74, 81, 87, 100, 102, 114, 120, 122, 124, 124, 130, 135, 136, 142, 143, 144, 145, 150, 153, 158, 169, 175, 175, 176, 178, 180, 185, 185, 190, 202, 208, 218, 218, 222, 226, 243, 263, 272, 287, 300, 316, 316, 319, 329, 333, 346, 356, 367, 369, 372, 383, 386, 407, 411, 414, 433, 688, 704, 737, 737, 737, 738, 739, 747, 784, 793, 793, 794, 796, 797, 805, 813], "ζ = 1/4*": [-72, -55, -25, 23, 32, 39, 41, 54, 59, 61, 71, 78, 78, 86, 89, 99, 105, 111, 115, 121, 123, 126, 130, 131, 135, 141, 142, 145, 146, 147, 153, 161, 162, 169, 172, 173, 176, 181, 185, 194, 195, 199, 207, 216, 220, 223, 227, 240, 265, 271, 290, 303, 307, 314, 328, 330, 333, 344, 360, 370, 370, 371, 381, 381, 407, 407, 421, 432, 690, 701, 737, 737, 737, 737, 740, 746, 785, 790, 793, 795, 797, 797, 806, 812], "ζ = 1/2": [-52, -52, -28, -28, 44, 44, 58, 58, 67, 67, 68, 68, 87, 87, 96, 96, 107, 107, 116, 116, 121, 121, 132, 132, 136, 136, 138, 138, 150, 150, 156, 156, 166, 166, 169, 169, 174, 174, 192, 192, 198, 198, 211, 211, 222, 222, 233, 233, 269, 269, 297, 297, 309, 309, 332, 332, 337, 337, 369, 369, 370, 370, 376, 376, 406, 406, 428, 428, 695, 695, 737, 737, 737, 737, 743, 743, 787, 787, 794, 794, 798, 798, 809, 809]}}, "density_of_states": {"bin_width_cm-1": 50, "percent_of_modes": [3, 12, 16, 17, 7, 4, 8, 7, 5, 0, 0, 0, 0, 2, 4, 9, 4, 0], "percent_imaginary": 2.3}, "mean_frequency_cm-1": null, "zero_point_energy_meV_per_atom": null, "vibrational_entropy_J_per_K_mol_atoms": null, "isochoric_heat_capacity_J_per_K_mol_atoms": null}, "structure": {"cell": {"a": 7.181, "b": 5.753, "c": 10.102}, "sites": [["Sr", "4c", -0.0021, 0.25, 0.199], ["Sr", "4c", 0.1472, 0.25, 0.563], ["Ge", "4c", 0.2144, 0.25, 0.9216], ["O", "4c", 0.3214, 0.25, 0.0801], ["O", "4c", 0.4736, 0.25, 0.5676], ["O", "8d", 0.1971, 0.5004, 0.3452]], "relaxed_in": "r²SCAN", "starting_structure": "a guess, made by putting other elements into another crystal's structure, and relaxing or resizing it with learned potentials"}, "ground_state": {"method": "r²SCAN", "program": "our DFT code", "energy_above_hull_meV_per_atom": 23, "magnetic_order": "none"}, "notes_on_the_results": {"notes": ["There are imaginary modes at 6 of the 8 wavevectors that were calculated. The lowest calculated mode is 82i cm⁻¹ at Γ. It has 95% of its kinetic energy on O. O moves furthest. So the crystal would distort at 0 K, unless zero-point motion prevents it. Heat can make such a structure stable, which harmonic phonons can't show.", "The sums over the modes don't count as values, since they need every mode to be real. With every imaginary mode, which is 2.3% of all, taken as a real one of the same size, the sums over the zone give a mean frequency of 306 cm⁻¹, a zero-point energy of 56.8 meV per atom, and at 298 K an entropy of 26.4 and a heat capacity of 20.1 J/(K·mol of atoms). The lowest gap in the spectrum runs from 439 to 688 cm⁻¹.", "The remaining notes are on the crystal's structure and ground state.", "The crystal lies 23 meV per atom above another structure of this formula, one from the Materials Project in space group Pna2_1."]}, "run_times": {"this_property": ["Our DFT code, r²SCAN single point (28 atoms, 32 k-points): 27 s on 4 vCPUs (AMD EPYC).", "Our DFT code, r²SCAN single point, 110 runs: from 8 s (28 atoms, 32 k-points) to 29 s (56 atoms, 16 k-points) on 16 vCPUs (AMD EPYC), summing to 36 min.", "Our DFT code, r²SCAN DFPT permittivity and Born charges with their ground state (28 atoms, 24 k-points, further k-points of its own for the field's response): 24 s on 16 vCPUs (AMD EPYC).", "phonopy, phonon spectrum and thermal properties from given force constants (28 atoms): 5 s on 4 vCPUs (AMD EPYC).", "phonopy, phonon density of states from given force constants (28 atoms): 3 s on 4 vCPUs (AMD EPYC).", "phonopy, phonon dispersion from given force constants (28 atoms): 1 s on 4 vCPUs (AMD EPYC).", "Together these used 9.6 vCPU-hours."]}}